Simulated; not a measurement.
{"series": "The ions of HfCpₙH2, in the gas", "what_changes": "the number of Cp ligands, n", "about": "These values are gathered from the members' own records, and the series may have further members that aren't given here. A pair of members is compared in the methods that have both. The methods disagree on it if two put it in opposite orders, each by more than any stated margin, and it's otherwise too close to tell if one is within that margin. Signs are counted likewise. A percentage is null where the mean size is within the margin. Agreement between methods doesn't show that they're right.", "quantities": [{"quantity": "the vertical ionisation energy, in eV", "methods_and_checks": ["Single points in PySCF, in a triple-zeta basis with diffuse functions (quadruple zeta for CCSD(T)), on ωB97X-D3(BJ) structures, with a shared spin–orbit shift and, unless the value is vertical, zero-point energy. A member may never have been made. The check that follows covers only the members that are marked as within it. On 24 measured vertical ionisation energies of transition metals' compounds (d⁰ and d¹⁰ halides and oxides, metallocenes and two carbonyls), ωB97M-V is off by a mean of 0.22 eV (2.3%), which passes the limit of 5% that was set beforehand, as do its trends."], "members": [{"member": "HfH2", "note": "In ωB97M-V, HfH2 is a mixture of spins (⟨S²⟩ is 0.32, against 0.00 for a pure singlet), and no energy is corrected for that.", "ωB97M-V": 7.31, "PBE0-D3(BJ)": 7.28, "r²SCAN-D4": 7.36, "B2GP-PLYP-D3(BJ)": 7.21, "CCSD(T)": 7.3}, {"member": "HfCpH2", "ωB97M-V": 6.61, "PBE0-D3(BJ)": 6.67, "r²SCAN-D4": 6.8, "B2GP-PLYP-D3(BJ)": 6.61, "CCSD(T)": 6.64}, {"member": "HfCp2H2", "note": "In B2GP-PLYP-D3(BJ), HfCp2H2⁺ at the neutral's structure slid away from the electronic state that it started in.", "ωB97M-V": 8.96, "PBE0-D3(BJ)": 8.65, "r²SCAN-D4": 8.52, "B2GP-PLYP-D3(BJ)": 9.02}], "agreement": {"margin": 0.05, "all methods": {"on_each_member's_sign": {"agree": 3, "disagree": 0}, "on_each_pair's_order": {"agree": 3, "disagree": 0}}, "PBE0-D3(BJ) against ωB97M-V": {"on_each_member's_sign": {"agree": 3, "disagree": 0}, "on_each_pair's_order": {"agree": 3, "disagree": 0}, "mean_difference": -0.0933, "mean_absolute_difference_as_percent_of_the_mean_size": 1.7, "mean_absolute_difference_in_changes_between_members_as_percent_of_their_mean_size": 15.7}, "r²SCAN-D4 against ωB97M-V": {"on_each_member's_sign": {"agree": 3, "disagree": 0}, "on_each_pair's_order": {"agree": 3, "disagree": 0}, "mean_difference": -0.0667, "mean_absolute_difference_as_percent_of_the_mean_size": 3.0, "mean_absolute_difference_in_changes_between_members_as_percent_of_their_mean_size": 26.8}, "B2GP-PLYP-D3(BJ) against ωB97M-V": {"on_each_member's_sign": {"agree": 3, "disagree": 0}, "on_each_pair's_order": {"agree": 3, "disagree": 0}, "mean_difference": -0.0133, "mean_absolute_difference_as_percent_of_the_mean_size": 0.7, "mean_absolute_difference_in_changes_between_members_as_percent_of_their_mean_size": 6.8}, "CCSD(T) against ωB97M-V": {"on_each_member's_sign": {"agree": 2, "disagree": 0}, "on_each_pair's_order": {"agree": 1, "disagree": 0}, "mean_difference": 0.01, "mean_absolute_difference_as_percent_of_the_mean_size": 0.3, "mean_absolute_difference_in_changes_between_members_as_percent_of_their_mean_size": 5.7}}}, {"quantity": "the adiabatic ionisation energy, in eV", "methods_and_checks": ["Single points in PySCF, in a triple-zeta basis with diffuse functions (quadruple zeta for CCSD(T)), on ωB97X-D3(BJ) structures, with a shared spin–orbit shift and, unless the value is vertical, zero-point energy. A member may never have been made. Each ion has the lowest form that any start reached. Other isomers weren't searched for, and may lie lower. The check that follows covers only the members that are marked as within it. On 23 measured adiabatic ionisation energies of transition metals' compounds (small oxides, carbonyls, Cp compounds and three monofluorides), ωB97M-V is off by a mean of 0.22 eV (2.9%), which passes the limit of 5% that was set beforehand, as do its trends."], "members": [{"member": "HfH2", "note": "In ωB97M-V, HfH2 is a mixture of spins (⟨S²⟩ is 0.32, against 0.00 for a pure singlet), and no energy is corrected for that.", "ωB97M-V": 7.07, "PBE0-D3(BJ)": 7.02, "r²SCAN-D4": 7.07, "B2GP-PLYP-D3(BJ)": 6.96, "CCSD(T)": 7.08}, {"member": "HfCpH2", "ωB97M-V": 6.32, "PBE0-D3(BJ)": 6.3, "r²SCAN-D4": 6.4, "B2GP-PLYP-D3(BJ)": 6.32, "CCSD(T)": 6.37}, {"member": "HfCp2H2", "note": "HfCp2H2⁺ has 1 new H–H contact at a bonding distance (0.82 Å). So this value isn't comparable with an intact ion's.", "ωB97M-V": 6.88, "PBE0-D3(BJ)": 6.72, "r²SCAN-D4": 6.79, "B2GP-PLYP-D3(BJ)": 6.84}], "agreement": {"margin": 0.05, "all methods": {"on_each_member's_sign": {"agree": 3, "disagree": 0}, "on_each_pair's_order": {"agree": 3, "disagree": 0}}, "PBE0-D3(BJ) against ωB97M-V": {"on_each_member's_sign": {"agree": 3, "disagree": 0}, "on_each_pair's_order": {"agree": 3, "disagree": 0}, "mean_difference": -0.0767, "mean_absolute_difference_as_percent_of_the_mean_size": 1.1, "mean_absolute_difference_in_changes_between_members_as_percent_of_their_mean_size": 18.7}, "r²SCAN-D4 against ωB97M-V": {"on_each_member's_sign": {"agree": 3, "disagree": 0}, "on_each_pair's_order": {"agree": 3, "disagree": 0}, "mean_difference": -0.00333, "mean_absolute_difference_as_percent_of_the_mean_size": 0.8, "mean_absolute_difference_in_changes_between_members_as_percent_of_their_mean_size": 22.7}, "B2GP-PLYP-D3(BJ) against ωB97M-V": {"on_each_member's_sign": {"agree": 3, "disagree": 0}, "on_each_pair's_order": {"agree": 3, "disagree": 0}, "mean_difference": -0.05, "mean_absolute_difference_as_percent_of_the_mean_size": 0.7, "mean_absolute_difference_in_changes_between_members_as_percent_of_their_mean_size": 14.7}, "CCSD(T) against ωB97M-V": {"on_each_member's_sign": {"agree": 2, "disagree": 0}, "on_each_pair's_order": {"agree": 1, "disagree": 0}, "mean_difference": 0.03, "mean_absolute_difference_as_percent_of_the_mean_size": 0.4, "mean_absolute_difference_in_changes_between_members_as_percent_of_their_mean_size": 5.3}}}, {"quantity": "the adiabatic electron affinity, in eV", "methods_and_checks": ["Single points in PySCF, in a triple-zeta basis with diffuse functions (quadruple zeta for CCSD(T)), on ωB97X-D3(BJ) structures, with a shared spin–orbit shift and, unless the value is vertical, zero-point energy. A member may never have been made. Each ion has the lowest form that any start reached. Other isomers weren't searched for, and may lie lower. The check that follows covers only the members that are marked as within it. On 36 measured adiabatic electron affinities of transition metals' compounds (mostly oxides and carbonyls, with only two halides), ωB97M-V is off by a mean of 0.20 eV (9.8%), which passes the limit of 12% that was set beforehand, as do its trends."], "members": [{"member": "HfH2", "note": "It's within the check. In ωB97M-V, HfH2 is a mixture of spins (⟨S²⟩ is 0.32, against 0.00 for a pure singlet), and no energy is corrected for that. In the reference determinant of B2GP-PLYP-D3(BJ), HfH2⁻ is a mixture of spins (⟨S²⟩ is 1.10, against 0.75 for a pure doublet), which makes B2GP-PLYP-D3(BJ) less sure.", "ωB97M-V": 0.54, "PBE0-D3(BJ)": 0.59, "r²SCAN-D4": 0.63, "B2GP-PLYP-D3(BJ)": 0.51, "CCSD(T)": 0.67}, {"member": "HfCpH2", "note": "The methods disagree on the spin of HfCpH2⁻: the triplet is lower in PBE0-D3(BJ) and r²SCAN-D4, by up to 0.13 eV. The relaxed HfCpH2⁻ is taken as the singlet in every method.", "ωB97M-V": 0.37, "PBE0-D3(BJ)": 0.38, "r²SCAN-D4": 0.39, "B2GP-PLYP-D3(BJ)": 0.43, "CCSD(T)": 0.52}, {"member": "HfCp2H2", "ωB97M-V": 0.2, "PBE0-D3(BJ)": 0.29, "r²SCAN-D4": 0.36, "B2GP-PLYP-D3(BJ)": 0.2}], "agreement": {"margin": 0.05, "all methods": {"on_each_member's_sign": {"agree": 3, "disagree": 0}, "on_each_pair's_order": {"agree": 2, "disagree": 0, "too_close_to_tell": 1}}, "PBE0-D3(BJ) against ωB97M-V": {"on_each_member's_sign": {"agree": 3, "disagree": 0}, "on_each_pair's_order": {"agree": 3, "disagree": 0}, "mean_difference": 0.05, "mean_absolute_difference_as_percent_of_the_mean_size": 13.5, "mean_absolute_difference_in_changes_between_members_as_percent_of_their_mean_size": 23.5}, "r²SCAN-D4 against ωB97M-V": {"on_each_member's_sign": {"agree": 3, "disagree": 0}, "on_each_pair's_order": {"agree": 2, "disagree": 0, "too_close_to_tell": 1}, "mean_difference": 0.09, "mean_absolute_difference_as_percent_of_the_mean_size": 24.3, "mean_absolute_difference_in_changes_between_members_as_percent_of_their_mean_size": 41.2}, "B2GP-PLYP-D3(BJ) against ωB97M-V": {"on_each_member's_sign": {"agree": 3, "disagree": 0}, "on_each_pair's_order": {"agree": 3, "disagree": 0}, "mean_difference": 0.01, "mean_absolute_difference_as_percent_of_the_mean_size": 8.1, "mean_absolute_difference_in_changes_between_members_as_percent_of_their_mean_size": 26.5}, "CCSD(T) against ωB97M-V": {"on_each_member's_sign": {"agree": 2, "disagree": 0}, "on_each_pair's_order": {"agree": 1, "disagree": 0}, "mean_difference": 0.14, "mean_absolute_difference_as_percent_of_the_mean_size": 30.8, "mean_absolute_difference_in_changes_between_members_as_percent_of_their_mean_size": 11.8}}}, {"quantity": "the peak of the total cross section for ionisation by electrons, in Å²", "methods_and_checks": ["The binary-encounter-Bethe (BEB) model, on PySCF's Hartree–Fock orbitals with its threshold moved to DFT's ionisation energy, or on G₀W₀'s levels from ωB97X-D3(BJ). Both have core potentials beyond Ne. On 1 measured peak cross section of a transition metal's compound, BEB on Hartree–Fock's levels is off by 0.30 Å² (2.0%), but that is too few to judge."], "members": [{"member": "HfH2", "note": "In ωB97M-V, HfH2 is a mixture of spins (⟨S²⟩ is 0.32, against 0.00 for a pure singlet), and no energy is corrected for that.", "BEB on Hartree–Fock's levels": 7.0, "BEB on G₀W₀'s levels": 7.5}, {"member": "HfCpH2", "BEB on Hartree–Fock's levels": 16.3, "BEB on G₀W₀'s levels": 18.1}, {"member": "HfCp2H2", "BEB on Hartree–Fock's levels": 26.3, "BEB on G₀W₀'s levels": 29.8}], "agreement": {"BEB on G₀W₀'s levels against BEB on Hartree–Fock's levels": {"on_each_member's_sign": {"agree": 3, "disagree": 0}, "on_each_pair's_order": {"agree": 3, "disagree": 0}, "mean_difference": 1.93, "mean_absolute_difference_as_percent_of_the_mean_size": 11.7, "mean_absolute_difference_in_changes_between_members_as_percent_of_their_mean_size": 15.5}}}, {"quantity": "the mean static electronic polarisability, in Å³", "methods_and_checks": ["ωB97M-V without its VV10 term, in PySCF, with all electrons in x2c-TZVPPall and diffuse functions. The polarisability is the electronic part alone, from the dipole in small static fields. The check that follows covers only the members that are marked as within it. On 16 measured polarisabilities (of hydrides, halides, three metallocenes and OsO4), ωB97M-V is off by a mean of 0.31 Å³ (3.6%), which passes the limit of 6% that was set beforehand, as do its trends."], "members": [{"member": "HfH2", "note": "In ωB97M-V, HfH2 is a mixture of spins (⟨S²⟩ is 0.32, against 0.00 for a pure singlet), and no energy is corrected for that.", "ωB97M-V": 10.9}, {"member": "HfCpH2", "ωB97M-V": 15.3}, {"member": "HfCp2H2", "ωB97M-V": 21.1}]}]}